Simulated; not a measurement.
{"material": "amorphous Al₇₃Si₁₆Ti₁₁ oxide", "nominal_atomic_percent": {"Al": 27.7, "O": 62.05, "Si": 6.07, "Ti": 4.17}, "how_its_cells_were_made": "The learned potential PET-MAD-S 1.6 cooled 6 melts of about 101 atoms (starting temperature 3000 to 3300 K) at 65 to 73 K/ps, with its pressure corrected to DFT's, to 45% of their starting temperature, and then to 300 K in a few ps. VASP, in r²SCAN+rVV10 without spin, then relaxed each glass's atoms and volume at 0 K. Springs kept the hot anions from pairing. So fast a quench leaves more disorder than a real glass has, and the composition may really crystallise or unmix.", "cell": "Number 5 of 6. One cell's values scatter about the glass's.", "atoms_in_the_cell": {"Al": 28, "O": 62, "Si": 6, "Ti": 4}, "structure": {"method": "A learned potential's quench, last relaxed in r²SCAN+rVV10 by our DFT code.", "cubic_cell_side_angstrom": 10.47, "positions_angstrom": {"Al": [[2.64, 2.79, 5.38], [2.95, 10.11, 9.85], [1.09, 2.29, 7.48], [9.71, 7.13, 1.52], [3.01, 6.82, 9.29], [6.78, 1.7, 1.58], [4.22, 6.44, 2.41], [9.86, 6.99, 5.76], [10.01, 4.24, 8.27], [1.49, 5.5, 6.71], [9.44, 0.85, 8.66], [8.47, 9.69, 5.45], [9.98, 9.29, 10.41], [5.59, 10.46, 10.14], [5.89, 3.91, 2.65], [5.67, 3.68, 6.0], [6.98, 1.37, 6.48], [4.03, 2.08, 8.31], [0.63, 9.97, 6.16], [5.72, 9.26, 5.13], [9.22, 6.64, 8.87], [4.69, 1.25, 4.16], [2.18, 5.78, 4.16], [4.9, 9.12, 2.08], [7.95, 9.86, 2.36], [6.75, 2.63, 8.95], [4.96, 6.6, 5.57], [8.69, 4.61, 0.93]], "O": [[6.34, 5.08, 3.86], [4.61, 6.32, 9.6], [4.18, 9.93, 0.65], [6.71, 4.25, 9.52], [3.81, 6.47, 4.19], [9.91, 7.51, 10.2], [2.34, 5.38, 2.46], [4.83, 4.91, 1.62], [7.22, 9.47, 6.72], [1.45, 9.2, 0.26], [1.93, 6.12, 10.39], [2.16, 9.93, 2.61], [7.27, 3.53, 1.62], [10.36, 5.39, 1.46], [7.61, 9.4, 3.99], [8.36, 1.15, 2.38], [4.43, 2.88, 5.02], [8.13, 6.21, 1.77], [8.97, 9.55, 8.77], [0.45, 0.07, 4.52], [0.73, 7.66, 2.36], [9.11, 8.93, 1.51], [9.95, 0.59, 10.38], [3.34, 7.87, 1.78], [4.32, 0.48, 8.9], [0.59, 1.53, 2.35], [7.83, 7.29, 8.12], [8.72, 6.64, 4.51], [1.64, 3.6, 0.61], [0.66, 2.5, 5.73], [9.81, 8.74, 6.04], [5.51, 2.14, 2.78], [8.65, 0.94, 5.72], [5.21, 5.23, 6.52], [9.43, 3.24, 3.67], [10.24, 6.24, 7.42], [6.42, 9.24, 9.28], [4.74, 9.88, 3.68], [6.25, 7.55, 4.89], [5.64, 2.48, 7.52], [0.36, 0.59, 7.51], [2.31, 4.51, 5.37], [2.13, 9.22, 6.38], [7.9, 1.57, 8.12], [3.09, 8.59, 8.81], [9.15, 3.92, 6.8], [2.72, 1.48, 4.08], [4.08, 3.42, 9.45], [10.32, 2.54, 8.89], [6.36, 1.6, 10.33], [5.69, 0.56, 5.54], [6.44, 10.22, 1.53], [2.64, 6.69, 7.47], [1.0, 6.52, 5.23], [2.8, 2.1, 7.06], [2.06, 1.19, 9.79], [5.72, 7.51, 2.35], [9.57, 2.99, 0.99], [7.17, 2.9, 5.53], [4.51, 8.22, 6.38], [1.25, 4.16, 7.82], [9.17, 5.02, 9.6]], "Si": [[1.45, 5.13, 1.1], [1.48, 0.62, 3.45], [1.87, 8.59, 1.75], [9.56, 2.26, 2.42], [7.54, 8.85, 8.24], [3.1, 8.29, 7.18]], "Ti": [[7.21, 6.62, 3.5], [0.77, 2.09, 0.12], [9.23, 2.77, 5.46], [5.08, 4.71, 10.14]]}}, "density": {"method": "The volume that VASP's r²SCAN+rVV10 gave after the learned potential's quench.", "known_error": "It was 4% from the measured density (root mean square) in 45 oxide glasses and dense films.", "g_per_cm3": 3.05}, "thermal_conductivity": {"method": "Calculated by the harmonic theory of Allen and Feldman, in r²SCAN+rVV10 without spin, by our plane-wave PAW DFT code. That relaxed the cell's atoms again at its volume, to 0.003 eV/Å, and found its force constants by perturbation theory, at 500 eV and Γ. They were interpolated to 4×4×4 wavevectors, with the long-ranged forces of the Born charges. A mode's diffusivity sums its couplings to the others by the heat flux, and we gave that sum's delta function a Gaussian's standard deviation of 1.5 meV, which is four spacings of the lower half of the modes. The modes have Bose–Einstein statistics, and the structure is frozen at every temperature. Anharmonicity, the long free paths of sound waves, any electrons' heat and a film's interfaces are left out.", "known_error": "It usually reads low, and it failed its check on films. For about 55 bulk oxide glasses at room temperature, it gave a median 0.8 of the measured value, and 0.65 to 1.1 for eight in ten. About a quarter of those were measured as diffusivities, which we multiplied by our own heat capacities. For 19 oxide and nitride films the median was 0.8 too, but that range was 0.5 to 1.6, and it predicted the changes between one laboratory's films no better than assuming none. In–Zn and In–Ga–Zn oxides read 0.45 to 0.75, and no oxide of Hf or Zr could be checked. Other temperatures are nearly unchecked, and the cold values can be much lower still, as Si₃N₄'s was at 100 K.", "at_300_k_w_per_m_k": 1.28, "along_x_y_and_z_at_300_k_w_per_m_k": [1.26, 1.39, 1.18], "by_temperature_w_per_m_k": {"100 K": 0.509, "150 K": 0.789, "200 K": 1.0, "250 K": 1.16, "300 K": 1.28, "400 K": 1.43, "500 K": 1.51, "600 K": 1.57}}, "dielectric_response": {"method": "Perturbation theory in r²SCAN+rVV10 by our DFT code, on a shifted 2×2×2 mesh, with the ions' part from the harmonic modes at Γ. One soft mode can dominate that part in a cell.", "known_error": "These weren't themselves checked against measurements. In 356 oxide cells both constants were a median 2% above those of a method in VASP, whose static constant erred by about 25% against measured oxides. That one was 1.6 to 1.8 times too high for five of nine films with much La or Zr, and only 0.4 to 0.6 of the four highest measured constants, those of Nb₂O₅, SrTa₂O₆, LaLuO₃ and a bismuth borate.", "electronic_dielectric_constant": 2.89, "static_dielectric_constant": 8.75, "mean_born_charges_e": {"Al": 2.84, "O": -1.86, "Si": 3.33, "Ti": 4.0}}, "run_times": ["r²SCAN+rVV10 relaxation, perturbation theory with a field and Allen–Feldman sums in our DFT code (100 atoms): 415 s on 16 vCPUs (AMD EPYC)."]}